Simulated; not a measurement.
{"formula": "BaNdInO4", "space_group": "P2_1/c", "property": "relaxed structure and formation energy", "method": {"name": "r²SCAN", "program": "our DFT code", "known_error": "On compounds of trivalent lanthanides with 4f in the core in our tests, it missed measured volumes by 1.5% and five formation enthalpies by 0.1 eV per atom on average. Its competing phases and elements may have used any of our builds. Put on one zero, their energies agreed within 0.13 meV per atom in nine of ten, but about one magnetic run in fifty ended in another state."}, "notes": ["A learned potential took the relaxation's first steps, and DFT finished it. No distortion of lower symmetry was looked for, except any that an order of spins or orbitals brings, so the crystal may be unstable against one.", "The hull is built from a list of measured and predicted phases of these elements, in the same method. Most of those were relaxed by a learned potential and then loosely by DFT, which in a few left the potential's cell as it was.", "A label such as O1 counts that element's sites, in the structure's order.", "The formation energy is relative to bcc Ba, double hcp Nd, tetragonal In and O₂ molecules.", "Our list of phases has no other structure of this formula, so none was compared.", "Nd is calculated as trivalent, with its 4f electrons held in the core, so their moment and levels are left out. Its PAW file is pslibrary's, regenerated with an added f projector that was set by agreement with VASP.", "Holding 4f in the core leaves false steps in formation energy from one lanthanide to the next. In our tests against measurement, and relative to La₂O₃, the sesquioxides in plain r²SCAN are bound too weakly by 0.4 eV for each Pr, 0.25 for Nd and 0.1 for Sm, and too strongly by up to 0.1 for Tb to Er and 0.2 for Tm. Gd's and Lu's, with 4f in the valence, are 0.15 and 0.2 too weak on that scale. The steps are smaller in alloys. The energy above the hull mostly cancels these steps. A frozen 4f shell overstates the lanthanides' contraction. In our r²SCAN tests against measured cells, insulators' volumes were typically 2% too large with Pr or Nd and 1 to 2% too small with Dy to Tm, against 0.5% too large with Y, La or Lu.", "The gap in r²SCAN is usually too narrow, but the 4f levels that are left out, above all Pr's and Tb's, can really lie inside a wide gap, and make the real one narrower still."], "values": {"formation_energy_eV_per_atom": -2.799, "energy_above_hull_meV_per_atom": 0, "band_gap_eV": 3.37, "gap_is_direct": false, "least_direct_gap_eV": 3.39, "density_g_per_cm3": 6.83, "volume_Å3_per_atom": 16.0, "magnetic_order_without_4f_moments": "none", "dimensions_of_bonding": 3, "is_polar": false, "nearest_neighbours_Å": {"In–O": 2.1, "Nd–O": 2.3, "Ba–O": 2.67}, "neighbours": {"Ba": "11 O at 2.67 to 3.53 Å and 6 In at 3.44 to 3.75 Å", "Nd": "7 O (6 at 2.30 to 2.55 and 1 at 3.05 Å)", "In": "6 O at 2.10 to 2.33 Å [InO₆ octahedron, uneven bonds, angles 77 to 96°]", "O1": "2 In at 2.14 and 2.15 Å (165° apart) and 4 Ba at 2.67 to 3.20 Å", "O2": "2 In at 2.10 and 2.11 Å (160° apart), 1 Nd at 2.43 Å and 2 Ba at 2.72 and 2.94 Å", "O3": "1 In at 2.24 Å, 3 Nd (1 at 2.30, 1 at 2.48 and 1 at 3.05 Å) and 2 Ba at 2.88 and 3.38 Å", "O4": "3 Nd (1 at 2.32, 1 at 2.41 and 1 at 2.55 Å), 1 In at 2.33 Å and 2 Ba at 3.43 and 3.53 Å"}, "shortest_distances_of_other_pairs_Å": {"Nd–In": 3.22, "Nd–Nd": 3.7, "Ba–Ba": 3.99}, "lowest_mixture_of_other_formulas": [{"formula": "BaNd2In2O7", "space_group": "P4_2/mnm", "share_of_atoms": 0.571, "formation_energy_eV_per_atom": -2.784, "structure_is_from": "the Materials Project"}, {"formula": "Ba3In2O6", "space_group": "I4/mmm", "share_of_atoms": 0.262, "formation_energy_eV_per_atom": -2.413, "structure_is_from": "the Materials Project"}, {"formula": "BaNd2O4", "space_group": "Pnma", "share_of_atoms": 0.167, "formation_energy_eV_per_atom": -3.392, "structure_is_from": "the Materials Project"}], "energy_above_that_mixture_meV_per_atom": -11}, "measured": ["Measured at 293 K: a = 9.095 Å, b = 6.049 Å, c = 8.256 Å and β = 103.40° (Fujii et al., Chemistry of Materials, 2014; COD 4001934). The relaxed volume is 1.4% larger. In the measured cell, the relaxed fractional coordinates put every atom within 0.05 Å of its measured place.", "Measured: volume 15.78 Å³/atom (293 K, diffraction)."], "structure": {"cell": {"a": 9.132, "b": 6.081, "c": 8.291, "beta": 103.38}, "sites": [["Ba", "4e", 0.1465, 0.2486, 0.0288], ["Nd", "4e", 0.4525, 0.7475, 0.6068], ["In", "4e", 0.1678, 0.7443, 0.2938], ["O", "4e", 0.0141, 0.0137, 0.2273], ["O", "4e", 0.1819, 0.6928, 0.0475], ["O", "4e", 0.3492, 0.0075, 0.8753], ["O", "4e", 0.3865, 0.5471, 0.831]], "relaxed_in": "r²SCAN", "before_relaxation": {"source": "a measured one from the Crystallography Open Database", "space_group": "P2_1/c", "cell": {"a": 9.095, "b": 6.049, "c": 8.256, "beta": 103.4}, "sites": [["Ba", "4e", 0.1491, 0.248, 0.033], ["Nd", "4e", 0.4526, 0.7475, 0.6077], ["In", "4e", 0.1678, 0.7441, 0.2934], ["O", "4e", 0.0116, 0.0098, 0.2305], ["O", "4e", 0.1829, 0.6975, 0.0475], ["O", "4e", 0.3509, 0.0054, 0.8708], ["O", "4e", 0.384, 0.5426, 0.8296]]}}, "notes_on_the_results": {"notes": ["Through its 11 O, Ba shares faces with 4 Ba, 2 Nd and 6 In, edges with 2 Nd, and corners with 6 Ba and 5 Nd. Through its 7 O, Nd shares faces with 2 Ba and 2 In, edges with 2 Ba and 6 Nd, and corners with 5 Ba and 2 In. Through its 6 O, In shares faces with 6 Ba and 2 Nd, and corners with 2 Nd and 4 In (In–O–In 160 to 165°).", "The relaxed crystal is itself among the listed phases, one from the Materials Project, and the Materials Project or the COD lists a sample in its space group.", "No moments survive from a start with parallel spins.", "The band gap is indirect, from the zone-boundary point k = (0.5, 0, 0) to Γ. The least direct gap lies at Γ. Here k is in the reciprocal axes of the conventional cell."]}, "run_times": {"relaxation_and_ground_state": ["The learned potential PET-OMat, first guess at the structure, which DFT may not use (28 atoms): 15 s on 4 vCPUs (Intel Xeon).", "Our DFT code, r²SCAN single point, 2 runs (28 atoms): 16 s (24 k-points, spin-polarised) and 17 s (90 k-points) on 16 vCPUs (AMD EPYC).", "Our DFT code, r²SCAN relaxation (28 atoms, 24 k-points, 6 steps): 16 s on 16 vCPUs (AMD EPYC).", "Our DFT code, r²SCAN single point with band energies, 2 runs (28 atoms, 24 k-points): 11 s (bands at 10 k-points) and 20 s (bands at 75 k-points) on 16 vCPUs (AMD EPYC).", "Together these used 22 vCPU-minutes."]}}